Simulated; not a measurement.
{"formula": "K2NaCrCl6", "space_group": "Fm-3m", "property": "refractive index and optical absorption", "method": {"name": "r²SCAN+U+rVV10 by independent particles, moved to HSE06's gap, without excitons, local fields, phonons or spin–orbit coupling", "program": "dft", "known_error": "We have no test on magnets, and in our tests on 54 other crystals with direct gaps over 1.2 eV, it missed the refractive index measured below the gap by 3% on average."}, "notes": ["In a magnet one shift for all transitions is crude, and those within an ion's own shell, which colour many such crystals, are missing.", "The onsets share the error of HSE06's gap. In our tests on 44 magnetic insulators of 3d metals, HSE06 missed the measured gap, mostly an edge of absorption, by 0.7 eV on average, and was usually too wide.", "The remaining notes are on the crystal's structure and ground state.", "In our tests on five chlorides and bromides, the gap in r²SCAN with a U was up to 1.5 eV too narrow.", "r²SCAN+U+rVV10 can choose the wrong magnetic order, or give one to a crystal that really has none."], "caution": "Some of these results are doubtful; see the notes after them.", "values": {"refractive_index_at_long_wavelengths": 1.73, "electronic_permittivity": 2.98, "refractive_index_at_589_nm": 1.76, "abbe_number": 28, "onset_of_direct_absorption_at_1_per_μm_eV": 4.27, "onset_above_band_gap_eV": 0.38, "onset_of_direct_absorption_at_10_per_μm_eV": 4.59, "direct_absorption_at_589_nm_per_μm": 0, "efficiency_of_an_ideal_solar_cell_0.5_μm_thick_by_direct_absorption_percent": 0.0}, "structure": {"cell": {"a": 9.971}, "sites": [["K", "8c", 0.25, 0.25, 0.25], ["Na", "4a", 0, 0, 0], ["Cr", "4b", 0.5, 0.5, 0.5], ["Cl", "24e", 0.265, 0, 0]], "relaxed_in": "r²SCAN+U+rVV10 (U = 1 eV on Cr)", "starting_structure": "a calculated one from the Materials Project"}, "ground_state": {"method": "r²SCAN+U+rVV10", "program": "dft", "energy_above_hull_meV_per_atom": 16, "magnetic_order": "antiferromagnetic"}, "notes_on_the_results": {"notes": ["Every transition is moved up by 1.06 eV, which makes the least direct gap 3.93 eV, as in HSE06. The band gap in HSE06 is 3.89 eV, and without phonons nothing is absorbed between the two.", "The transition across r²SCAN+U+rVV10's least direct gap is forbidden or nearly so: its Kane energy 2|p|²/m is under 0.01 eV. The first transition at that point whose mean Kane energy is 1 eV or more lies 2.14 eV higher.", "Direct absorption that is under 1 per μm, but can still matter in a thick piece, begins at the least direct gap of 3.93 eV.", "The polarisations' onsets lie close together: their spread, from where one reaches 1 per μm to where all do, is 0.05 eV.", "Up to 11 eV, the mean ε₂, smoothed by 0.1 eV, has peaks of 2.0 at 4.8 eV, 4.1 at 6.5 eV, 2.0 at 7.9 eV and 4.1 at 10.3 eV.", "The order of its spins splits polarisations that the given structure makes alike, so the spread of the onsets is unsure, and the birefringence may owe something to that order.", "The remaining notes are on the crystal's structure and ground state.", "The spins lie 7.1 Å or more apart and hardly couple, so they would be paramagnetic at all but the lowest temperatures."]}, "run_times": {"this_property": ["HSE06 single point with band energies (20 atoms, 3×3×3 k-mesh, bands at 5 k-points, spin-polarised): 52 s on 16 vCPUs (Intel Xeon).", "r²SCAN+U+rVV10 single point with independent-particle optics (20 atoms, 108 k-points, 184 bands, k·p interpolation between the k-points, spin-polarised): 2.0 min on 16 vCPUs (Intel Xeon).", "r²SCAN+U+rVV10 single point with independent-particle optics (20 atoms, 108 k-points, 1 k-point for the optics, 50 empty bands, spin-polarised): 44 s on 16 vCPUs (AMD EPYC).", "Together these used 57 vCPU-minutes."]}}